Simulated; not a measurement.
{"formula": "PrCuS2", "space_group": "P2_1/c", "property": "electronic permittivity and Born charges", "method": {"name": "HSE06 perturbation theory, with the ions held, on the structure from r²SCAN", "program": "our DFT code", "known_error": "In our tests of HSE06 on 19 crystals without moments, the electronic permittivity was typically 2% from the measured one, and at worst 35% too low, but no tested crystal had 4f in the core."}, "notes": ["The indices and the reflectance, at normal incidence, hold well below the gap and above the vibrations, and the polarisability is by Clausius and Mossotti's relation. A single permittivity is a mean over directions, and the single index and the reflectance follow from the mean electronic permittivity. The principal indices are listed lowest first, and the birefringence is their spread.", "Tensors have x along a and y in the plane of a and b, and a Born tensor is that of the atom at its site's listed position, with a row for each direction of the field. An element's sites are numbered in the structure's order.", "The structure's stability wasn't tested in HSE06.", "The remaining notes are on the crystal's structure and ground state.", "Pr is calculated as trivalent, with its 4f electrons held in the core, so their moment and levels are left out. Its PAW file is pslibrary's, regenerated with an added f projector that was set by agreement with VASP.", "r²SCAN puts Cu's and Ag's filled d levels too high, so such a compound's gap is typically 0.6 to 1.1 eV too narrow, and can close."], "caution": "Some of these results are doubtful; see the notes after them.", "values": {"electronic_permittivity": 7.57, "refractive_index": 2.75, "principal_refractive_indices": [2.685, 2.773, 2.796], "birefringence": 0.111, "reflectance_below_the_gap": 0.218, "electronic_polarisability_Å3_per_formula_unit": 13.3, "electronic_permittivity_tensor": [[7.23, 0, -0.1], [0, 7.82, 0], [-0.1, 0, 7.67]], "born_charges_e": [{"site": "Pr", "mean": 4.25, "tensor": [[4.17, -0.12, 0.03], [-0.22, 4.66, -0.01], [0.06, 0.21, 3.94]]}, {"site": "Cu", "mean": 0.77, "tensor": [[0.54, 0, 0.01], [0.05, 0.75, 0.22], [0, 0.15, 1.04]]}, {"site": "S1", "mean": -2.53, "tensor": [[-2.4, 0.06, 0.1], [0.03, -2.8, 0.2], [0.03, 0.32, -2.4]]}, {"site": "S2", "mean": -2.49, "tensor": [[-2.31, 0.44, -0.14], [0.66, -2.6, 0.04], [-0.09, -0.04, -2.58]]}]}, "structure": {"cell": {"a": 6.564, "b": 7.242, "c": 6.899, "beta": 97.8}, "sites": [["Pr", "4e", 0.1906, 0.052, 0.3013], ["Cu", "4e", 0.4243, 0.66, 0.4468], ["S", "4e", 0.0886, 0.7253, 0.4983], ["S", "4e", 0.4136, 0.1157, 0.725]], "relaxed_in": "r²SCAN", "starting_structure": "a measured one from the Crystallography Open Database"}, "ground_state": {"method": "r²SCAN", "program": "our DFT code", "energy_above_hull_meV_per_atom": 0, "magnetic_order_without_4f_moments": "none"}, "notes_on_the_results": {"notes": ["The field's k-mesh was a little too coarse. So HSE06's response is corrected by two thirds of the change that r²SCAN shows from that mesh to a converged one, since HSE06's electronic permittivity changed by about that share in our tests. Uncorrected, the mean electronic permittivity is 7.45.", "Where the gap without exact exchange is narrow or closed, as it is here, HSE06's electronic permittivity can be far off."]}, "run_times": {"this_property": ["Our DFT code, HSE06 single point (16 atoms, 36 k-points): 2.2 min on 16 vCPUs (AMD EPYC).", "Our DFT code, HSE06 DFPT permittivity and Born charges with their ground state (16 atoms, 36 k-points): 26 min on 32 vCPUs (Intel Xeon).", "Our DFT code, r²SCAN DFPT permittivity and Born charges with their ground state, 2 runs (16 atoms): 3.7 min (36 k-points) and 7.5 min (72 k-points, 640-point k-mesh for the field's response in a reduced basis) on 16 vCPUs.", "Together these used 18 vCPU-hours."]}}